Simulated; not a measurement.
{"formula": "MgIr2Cu", "space_group": "C2/m", "property": "orbital make-up of the electronic states", "method": {"name": "r²SCAN, with Löwdin's projections of the states", "program": "our DFT code", "known_error": "In our tests on 61 crystals, our DFT code and VASP agreed within 0.05 eV on a centre and 1 point on a share nine times in ten, but another choice of orbitals often changes a share by 10 to 60% of itself, and typically moves a centre by 0.1 eV, or by 0.3 for an early metal's d and 0.7 for a metal's p."}, "notes": ["Our DFT code projects the states on free atoms' orbitals, made orthogonal by Löwdin's method, and our own script averages over energy, so counts and shares are approximate.", "A shell's centre is the mean energy of the middle 80% of its filled states, over all its element's atoms, and its marks are the means around their 10% and 90% points. Its count includes its share of the bonds, so a formally empty shell has one too.", "Energies are from the Fermi level, and states are counted down to −12 eV. A shell may have gaps between its marks, so its centre is a mean and needn't be a level. Weight in a distant band can pull a mark far out, and the centre too.", "Densities of states are of both spins, and are converged to about 5%, except beside narrow peaks and in dips. Those at the Fermi level are averaged over about 0.1 eV, so beside a steep edge they take in its tail.", "The rest of the states lies in shells that aren't named, such as most elements' outer s, or in no orbital, as between the atoms. Most metals' empty p shells aren't projected on, so their neighbours' counts and shares take in part of that weight.", "These states are calculated without spin–orbit coupling, which would split Ir 5d."], "caution": "The crystal's structure or ground state is in some doubt; see the notes after the results.", "values": {"filled_shells": {"Ir 5d": {"electrons_per_atom": 8.2, "centre_eV": -2.92, "lower_mark_eV": -5.5, "upper_mark_eV": -0.5}, "Cu 3d": {"electrons_per_atom": 9.7, "centre_eV": -2.91, "lower_mark_eV": -4.4, "upper_mark_eV": -1.4}}, "states_at_the_fermi_level_per_eV_per_atom": 0.74, "mean_states_per_eV_per_atom_in_ranges_from_the_fermi_level": {"−1.5 to 0 eV": 1.01, "−0.3 to 0 eV": 0.87, "0 to 0.3 eV": 0.58, "0 to 1.5 eV": 0.41}, "shares_at_the_fermi_level_percent": {"Ir 5d": 77, "Cu 3d": 8, "the rest": 15}, "states_at_the_fermi_level_per_eV_per_atom_of_its_element": {"Ir 5d": 1.14, "Cu 3d": 0.25}}, "structure": {"cell": {"a": 8.756, "b": 2.744, "c": 4.765, "beta": 100.75}, "sites": [["Mg", "2a", 0, 0, 0], ["Ir", "4i", 0.2452, 0, 0.7361], ["Cu", "2d", 0, 0.5, 0.5]], "relaxed_in": "r²SCAN", "starting_structure": "a calculated one from the Alexandria database"}, "ground_state": {"method": "r²SCAN", "program": "our DFT code", "energy_above_hull_meV_per_atom": 122, "magnetic_order": "none"}, "notes_on_the_results": {"notes": ["Within 1.5 eV of the Fermi level the density of states, per eV and atom and averaged over about 0.1 eV, is highest (1.30) at −0.70 eV. Within 1.5 eV of the Fermi level it is lowest (0.34) at +0.75 eV.", "The remaining notes are on the crystal's structure and ground state.", "Spin–orbit coupling takes the ground state's density of states at the Fermi level from 0.74 to 0.50 per eV per atom. So large a change may come from a sharp peak, and is then unreliable."]}, "run_times": {"this_property": ["Our DFT code, r²SCAN single point with density of states (4 atoms, 1,568 k-points, 8,750-point k-mesh for the density of states): 30 s on 16 vCPUs (Intel Xeon)."]}}